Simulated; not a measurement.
{"what": "The passage of one V atom through monolayer 1T-ZrS₂ with two S vacancies, one in each face and as close as they can be.", "series": ["Metals through monolayer 1T-ZrS₂ with two S vacancies, one in each face and as close as they can be (the metal changes)", "V through openings in monolayer 1T-ZrS₂ (the opening changes)", "V through sheets with two chalcogen vacancies, one in each face and as close as they can be (the sheet changes)"], "method": "Plane-wave PAW DFT in our DFT code, with a smooth cutoff about 390 eV, Gaussian smearing of 0.01 eV, a dipole correction and a search for lower electronic states at each minimum and top. Structures, and every value that names no other method, are from r²SCAN+rVV10 on Γ alone, at its own lattice constant. The values of HSE06+rVV10, rev-vdW-DF2, RPBE are single points at those structures, and not their own minima or saddles. HSE06's rVV10 has our DFT code's own fitted damping. RPBE has no dispersion. Each value under energies includes the change that r²SCAN+rVV10 gave on a Γ-centred 3×3 k-mesh. The periodic cell is neutral, with one guest, and the sheet free-standing, with no substrate, metal film or field. Energies are static, with no zero-point or thermal terms, and with collinear spin and no spin–orbit coupling.", "search": "The learned potential PET-MAD-S 1.6 proposed the structures: it dropped the atom on up to ten spots of each face (or of one, where they're alike) and put it at 16 random places in the sheet, all within 3.4 Å of the defect's middle, and relaxed 15 ways through, of which 3 had their minima relaxed in DFT. The minima and tops given here were then relaxed in r²SCAN+rVV10, with every atom free and the cell fixed, the tops by a climbing elastic band. The atom was also dropped into the widest channel in r²SCAN+rVV10 itself. The path is the lowest over all those hops, which may be joined through copies by symmetry. Hops that looked far lower than the highest weren't climbed. No path was tried on which the atom stays behind in place of one of the sheet's, so a lower route may exist. Bands were split at their relaxed dips, which then count as stops. The landings and the path were chosen on the coarser k-mesh. In choosing the deepest minimum, two more within 0.15 eV of the lowest were also compared on the finer one.", "lab_check": "The barriers are unchecked, as we found no measured one for a metal's passage through a known opening. Against related measurements, mostly on supported sheets or bulk crystals, r²SCAN+rVV10 missed two of our marks. Taking a top under the free atom's energy plus 0.3 eV as passable, it gave 4 of 5 reported outcomes (3 of them inferred with DFT's help), but not the only one that was blocked, Au at bilayer silica. For K on graphene it gave a binding 46% (0.46 eV) stronger, and a height just over 7% lower, than those on graphite, against marks of 25% and 7%. It met our marks on 6 bond lengths in graphene's holes (1.2% off on average; 4 are EXAFS fits of N-doped carbon powders) and on adatoms' sites and magnetism (5 of 6 right, but not Co's site).", "known_errors": "The search can miss a lower path or minimum. A second one, with other random starts and twice the effort, moved 5 of 58 random cases' barriers by over 0.1 eV: one down by 0.4 eV (53%), and four up by 8 to 14%. Another learned potential led DFT to a barrier over 0.1 eV lower in 2 of 27 (by 4 to 5%), and to such a deeper minimum in 1 of 28 (by 7% of its binding). Cells about twice as large moved 10 barriers by 0.05 eV on average (1.5% of their mean, but 45% of the smallest), and their binding energies by up to 7%, though the cases that depend most on the k-mesh weren't among them. In 4 cases VASP, on the same structures, differed by up to 0.02 eV in the barrier (at most 8%) and up to 0.13 eV in the binding energy (29% of that one).", "definitions": "A minimum counts if the guest has pulled none of the sheet's atoms from its place and lies within 4.2 Å of the defect's axis, or else only where no other was found. A landing is the lowest such one that an atom dropped from that side relaxed into, which can lie within the sheet, or at which the proposed paths stopped at over 1.9 Å from the middle on that side, if the way from there has the same top. A barrier is the path's top over that landing, so it leaves out the energy to get away again afterwards. The binding energy is the free atom's and the empty sheet's, less that of the deepest minimum that counts, which needn't lie on the path. A height is over the sheet's middle plane, as that lies about the atom. The solid metal is bcc V. A stop at which one of the sheet's atoms has crossed to the other face is no landing.", "empty_sheet": {"cell": "Zr16S30", "unstrained_lattice_constant_A": 3.678, "faces_are_alike": true, "widest_straight_channel_radius_to_the_nuclei_A": 2.24, "cell_moment_muB": {"r²SCAN+rVV10": 2.0, "HSE06+rVV10": 2.0, "rev-vdW-DF2": 2.0, "RPBE": 2.0}, "about_the_moments": "On the finer k-mesh r²SCAN+rVV10 gives the cell 2.22 μB, so these moments, and the splitting of any levels, come partly from the coarser one.", "highest_filled_and_lowest_empty_level_from_the_upper_vacuum_eV": {"r²SCAN+rVV10": [-5.22, -5.12], "HSE06+rVV10": [-5.25, -4.98]}, "about": "This is the lowest form that was found from starts near the plain cut. One whose atoms have hopped to other sites could be lower.", "largest_move_as_the_opening_relaxed_A": 0.41}, "free_atom_moment_muB": {"r²SCAN+rVV10": 5.0, "HSE06+rVV10": 5.0, "rev-vdW-DF2": 5.0, "RPBE": 5.0}, "outcome": "In r²SCAN+rVV10 the cell's moment is 3 μB at the upper landing and 1 at the top, so the barrier assumes that the spin changes freely on the way.", "energies": {"barrier_from_above_eV": {"r²SCAN+rVV10": 1.05, "HSE06+rVV10": 0.97, "rev-vdW-DF2": 1.08, "RPBE": 1.17}, "top_over_the_free_atom_eV": {"r²SCAN+rVV10": -2.72, "HSE06+rVV10": -2.45, "rev-vdW-DF2": -3.11, "RPBE": -2.5}, "top_over_the_deepest_minimum_eV": {"r²SCAN+rVV10": 1.18, "HSE06+rVV10": 1.15, "rev-vdW-DF2": 1.41, "RPBE": 1.47}, "deepest_minimum_over_the_solid_metal_eV": {"r²SCAN+rVV10": 1.01}, "top_over_the_solid_metal_eV": {"r²SCAN+rVV10": 2.19}, "deepest_minimum_over_an_adatom_on_the_perfect_sheet_eV": {"r²SCAN+rVV10": -0.14, "HSE06+rVV10": -0.22, "rev-vdW-DF2": -0.28, "RPBE": -0.3}, "top_over_an_adatom_on_the_perfect_sheet_eV": {"r²SCAN+rVV10": 1.04, "HSE06+rVV10": 0.93, "rev-vdW-DF2": 1.13, "RPBE": 1.17}}, "rates": {"about": "log₁₀ of the passages a second of an atom at the upper landing, by Arrhenius's law with an assumed, and not calculated, attempt frequency of 10¹³ per second. It leaves out getting away on the far side, and the atom's leaving by easier ways.", "at_100_C": {"r²SCAN+rVV10": -1.2, "HSE06+rVV10": -0.1, "rev-vdW-DF2": -1.6, "RPBE": -2.8, "spread_in_decades": 2.7}, "at_400_C": {"r²SCAN+rVV10": 5.1, "HSE06+rVV10": 5.7, "rev-vdW-DF2": 4.9, "RPBE": 4.2, "spread_in_decades": 1.5}}, "landing_from_above": {"height_A": 2.0, "nearest_neighbours_A": {"S": [2.38, 2.44, 2.62], "Zr": [2.8, 2.86, 3.32]}, "guest_hirshfeld_moment_muB": 2.86, "guest_bader_charge_e": 0.75, "sheet_bonds_opened": ["S–Zr from 2.64 to 4.43 Å"], "sheet_bonds_made": ["S–Zr from 4.62 to 2.63 Å"], "largest_move_of_a_sheet_atom_A": 2.02, "cell_moment_muB": {"r²SCAN+rVV10": 3.0, "HSE06+rVV10": 3.0, "rev-vdW-DF2": 3.0, "RPBE": 3.0}, "about_the_moments": "On the finer k-mesh r²SCAN+rVV10 gives the cell 2.1 μB, so these moments, and the splitting of any levels, come partly from the coarser one.", "highest_filled_and_lowest_empty_level_from_the_upper_vacuum_eV": {"r²SCAN+rVV10": [-5.14, -5.0], "HSE06+rVV10": [-5.18, -4.84]}}, "deepest_minimum": {"height_A": -2.24, "nearest_neighbours_A": {"S": [2.29, 2.29, 2.34], "Zr": [2.92, 2.92, 3.08]}, "guest_hirshfeld_moment_muB": 1.94, "guest_bader_charge_e": 1.02, "sheet_bonds_opened": ["S–Zr from 2.64 to 4.60 Å"], "sheet_bonds_made": ["S–Zr from 4.62 to 2.62 Å"], "largest_move_of_a_sheet_atom_A": 3.04, "cell_moment_muB": {"r²SCAN+rVV10": 3.0, "HSE06+rVV10": 3.0, "rev-vdW-DF2": 3.0, "RPBE": 3.0}, "highest_filled_and_lowest_empty_level_from_the_upper_vacuum_eV": {"r²SCAN+rVV10": [-5.24, -4.99], "HSE06+rVV10": [-5.35, -4.84]}}, "top_of_the_path": {"height_A": -0.26, "nearest_neighbours_A": {"S": [2.4, 2.42, 2.47], "Zr": [2.88, 2.9, 2.98]}, "guest_hirshfeld_moment_muB": 2.92, "guest_bader_charge_e": 0.8, "sheet_bonds_made": ["S–Zr from 4.22 to 2.76 Å"], "largest_move_of_a_sheet_atom_A": 1.92, "cell_moment_muB": {"r²SCAN+rVV10": 1.0, "HSE06+rVV10": 1.0, "rev-vdW-DF2": 3.0, "RPBE": 1.0}, "about_the_moments": "On the finer k-mesh r²SCAN+rVV10 gives the cell 3.0 μB, so these moments, and the splitting of any levels, come partly from the coarser one.", "highest_filled_and_lowest_empty_level_from_the_upper_vacuum_eV": {"r²SCAN+rVV10": [-5.02, -4.88], "HSE06+rVV10": [-5.1, -4.72]}, "energy_of_bending_the_sheet_alone_eV": 1.65}, "path": {"about": "From above to below, in r²SCAN+rVV10, without the finer mesh. Energies count from the landing from above, and the images' include the smearing's entropy.", "steps": [{"minimum_eV": 0.0, "height_A": 2.0, "nearest_neighbours_A": {"S": [2.38, 2.44, 2.62], "Zr": [2.8, 2.86, 3.32]}}, {"hop": "a copy of another by symmetry", "top_eV": 0.26, "images_height_A": [2.0, 2.04, 2.03, 1.97, 1.25], "images_eV": [0.0, 0.09, 0.26, 0.08, -0.12], "images_cell_moment_muB": [3.0, 3.0, 1.0, 1.0, 1.0]}, {"minimum_eV": -0.12, "height_A": 1.25, "nearest_neighbours_A": {"S": [2.33, 2.37, 2.44, 2.48], "Zr": [2.81, 2.81, 2.99]}}, {"hop": "a copy of another by symmetry", "top_eV": 0.68, "images_height_A": [1.25, 1.25, 1.28, 1.12, 1.02, 0.46, -0.01, -0.52, -0.31], "images_eV": [-0.12, 0.14, 0.25, 0.32, 0.48, 0.68, 0.68, 0.35, 0.33], "images_cell_moment_muB": [1.0, 1.0, 1.0, 1.0, 1.0, 5.0, 5.0, 5.0, 5.0]}, {"minimum_eV": 0.33, "height_A": -0.31, "nearest_neighbours_A": {"S": [2.29, 2.4, 2.42, 2.54], "Zr": [2.84, 2.96, 3.46]}}, {"hop": "a copy of another by symmetry", "top_eV": 1.09, "images_height_A": [-0.31, -0.18, -0.1, 0.41, -0.26, -0.91, -1.48, -1.69, -1.86], "images_eV": [0.33, 0.74, 0.74, 0.93, 1.09, 0.77, 0.44, 0.33, -0.06], "images_cell_moment_muB": [5.0, 5.0, 5.0, 3.0, 1.0, 1.0, 1.0, 3.0, 3.0]}, {"minimum_eV": -0.06, "height_A": -1.86, "nearest_neighbours_A": {"S": [2.24, 2.27, 2.28], "Zr": [2.82, 2.84, 2.91]}}, {"hop": "a copy of another by symmetry", "top_eV": 0.93, "images_height_A": [-1.86, -1.82, -1.7, -1.7, -1.96, -1.91, -1.83], "images_eV": [-0.06, 0.08, 0.44, 0.93, 0.69, 0.66, 0.16], "images_cell_moment_muB": [3.0, 1.0, 1.0, 1.0, 1.0, 1.0, 1.0]}, {"minimum_eV": 0.16, "height_A": -1.83, "nearest_neighbours_A": {"S": [2.36, 2.36], "Zr": [2.9, 2.9, 3.27]}}, {"hop": "climbed", "top_eV": 0.68, "images_height_A": [-1.83, -1.78, -2.05, -1.97, -1.98, -1.93, -2.0], "images_eV": [0.16, 0.36, 0.68, 0.61, 0.56, 0.32, 0.0], "images_cell_moment_muB": [1.0, 1.0, 1.0, 1.0, 1.0, 1.0, 3.0]}, {"minimum_eV": 0.0, "height_A": -2.0, "nearest_neighbours_A": {"S": [2.38, 2.44, 2.62], "Zr": [2.8, 2.86, 3.32]}}], "crosses_this_far_from_the_axis_A": 1.4, "higher_paths_tops_eV": [1.26, 1.28]}, "structures": {"about": "Cartesian positions in Å, from r²SCAN+rVV10, of the guest and of 24 of the sheet's atoms about its way.", "cell": [[14.714, 0.0, 0.0], [-7.357, 12.742, 0.0], [0.0, 0.0, 17.0]], "empty": ["Zr -1.08 1.88 0.00", "S -0.90 3.76 1.49", "S -2.80 2.66 -1.49", "Zr 2.81 -4.87 0.00", "Zr 1.08 -1.88 0.00", "S 2.80 -2.66 1.49", "S 0.90 -3.76 -1.49", "Zr 3.03 1.75 -0.27", "S 4.54 0.57 1.35", "S 2.62 -0.50 -1.39", "Zr 0.93 4.80 -0.05", "S 2.76 3.65 1.35", "S 0.88 2.52 -1.39", "Zr 4.62 -1.59 -0.05", "S 4.58 -3.71 -1.49", "S 4.75 2.74 -1.58", "Zr -4.62 1.59 0.05", "S -2.62 0.50 1.38", "S -4.54 -0.57 -1.35", "Zr -0.93 -4.80 0.05", "S 0.93 -5.82 1.49", "Zr -3.03 -1.75 0.27", "S -0.88 -2.52 1.39", "S -2.76 -3.65 -1.35"], "landing_from_above": ["V 2.03 -0.41 1.47", "Zr -1.10 1.74 0.37", "S -0.89 3.77 1.67", "S -2.81 2.52 -1.14", "Zr 2.79 -4.83 -0.20", "Zr 1.44 -1.78 -0.90", "S 2.62 -2.69 1.15", "S 0.93 -4.01 -1.82", "Zr 2.83 1.54 -0.47", "S 4.32 0.45 1.36", "S 3.10 -0.46 -2.09", "Zr 0.93 4.79 0.03", "S 2.71 3.50 1.32", "S 0.66 2.46 -1.32", "Zr 4.64 -1.63 -0.18", "S 4.72 -3.82 -1.61", "S 4.77 2.67 -1.54", "Zr -4.76 1.60 0.39", "S -2.91 0.63 1.87", "S -4.53 -0.51 -1.12", "Zr -0.88 -5.11 -0.31", "S 0.86 -5.75 1.32", "Zr -3.02 -1.50 0.47", "S -0.37 -0.78 0.49", "S -2.60 -3.43 -1.09"], "deepest_minimum": ["V -2.73 0.47 -1.93", "Zr -1.24 1.70 0.26", "S -0.93 3.75 1.68", "S -2.85 2.68 -1.37", "Zr 2.83 -4.95 -0.03", "Zr 1.27 -1.84 -0.79", "S 2.45 -2.52 1.17", "S 0.93 -3.99 -1.77", "Zr 3.03 1.71 -0.26", "S 4.46 0.48 1.37", "S 2.96 -0.47 -1.77", "Zr 0.92 4.73 0.15", "S 2.79 3.54 1.46", "S 0.79 2.45 -1.14", "Zr 4.75 -1.63 -0.03", "S 4.64 -3.79 -1.42", "S 4.77 2.69 -1.53", "Zr -4.64 1.57 0.23", "S -2.80 0.51 1.87", "S -4.70 -0.54 -1.37", "Zr -0.93 -5.14 -0.26", "S 0.85 -5.76 1.37", "Zr -3.05 -1.44 0.26", "S -0.89 -0.60 -0.96", "S -2.69 -3.57 -1.14"], "top_of_the_path": ["V 0.94 -0.07 -0.06", "Zr -1.18 1.86 0.75", "S -0.93 3.94 1.96", "S -2.67 2.58 -1.04", "Zr 2.71 -4.99 -0.04", "Zr 1.89 -2.46 -1.41", "S 2.43 -2.44 1.02", "S 1.07 -4.63 -2.20", "Zr 3.10 1.83 0.20", "S 4.63 0.58 1.69", "S 2.90 -0.18 -1.48", "Zr 0.87 4.81 0.26", "S 2.83 3.86 1.66", "S 0.76 2.29 -0.79", "Zr 4.60 -1.45 0.11", "S 4.41 -3.58 -1.49", "S 4.73 2.74 -1.32", "Zr -4.63 1.58 0.30", "S -2.81 0.22 1.62", "S -4.64 -0.43 -1.42", "Zr -0.87 -4.79 -0.58", "S 0.70 -5.64 1.28", "Zr -3.01 -1.65 -0.14", "S -0.47 -1.98 -0.41", "S -2.96 -3.72 -1.68"]}, "run_times": ["relaxation with r²SCAN+rVV10 in our DFT code (3 atoms): 7 s on 8 vCPUs (AMD EPYC).", "starting structures, relaxed by the learned potential PET-MAD-S 1.6 (46 atoms): 48 s on 4 vCPUs (AMD EPYC).", "r²SCAN+rVV10 relaxations in our DFT code, with searches for lower electronic states, 28 runs (46 to 47 atoms): 164 to 843 s each on 16 vCPUs (AMD EPYC, Intel Xeon, Intel Xeon 6975P-C).", "a search for resting places and paths, by the learned potential PET-MAD-S 1.6 (47 atoms): 1,168 s on 8 vCPUs (AMD EPYC).", "r²SCAN+rVV10 climbing elastic band in our DFT code, with a search for lower electronic states at its top, 11 runs (47 atoms): 522 to 5,150 s each on 16 vCPUs (AMD EPYC, Intel Xeon).", "single points in our DFT code, with searches for lower electronic states, by r²SCAN+rVV10, rev-vdW-DF2, RPBE, 7 runs (1 to 47 atoms): 229 to 794 s each on 16 vCPUs (AMD EPYC, AMD EPYC 9755, Intel Xeon).", "HSE06+rVV10 single point in our DFT code, started from r²SCAN+rVV10's, with searches for lower electronic states, 3 runs (47 atoms): 30 to 38 s each on one H100.", "single points in our DFT code, with searches for lower electronic states, by r²SCAN+rVV10 (46 atoms): 118 s on 16 vCPUs (AMD EPYC).", "HSE06+rVV10 single point in our DFT code, started from r²SCAN+rVV10's, with searches for lower electronic states, 2 runs (1 to 46 atoms): 19 to 45 s each on one H200.", "r²SCAN+rVV10 relaxation of the solid metal in our DFT code (1 atoms): 21 s on 8 vCPUs (AMD EPYC)."]}